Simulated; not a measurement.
{"formula": "TiNbMn4", "space_group": "R3m", "property": "plasma frequency and Fermi velocity", "method": {"name": "r²SCAN", "program": "The DFT code and BoltzTraP2 26.3.1", "known_error": "In our tests on 28 metals, its plasma frequencies missed the measured ones by 13% in the median and were mostly too high, most of all in the magnets Fe and FeSn, at 1.7 and 2.6 times the measured."}, "notes": ["BoltzTraP2 interpolated the bands from 264 irreducible k-points. The sums over the Fermi surface are at 300 K, without spin–orbit coupling. The plasma frequency is Drude's, unscreened. All electrons are taken to have one mean free path λ, which isn't calculated. Correlations that make electrons heavier are left out.", "These are the figures of the magnetic order that is given, and can change much with that order.", "The remaining notes are on the crystal's structure and ground state.", "r²SCAN can give a metal moments that are too large, or that the real one lacks, and can choose the wrong order."], "caution": "The crystal's structure or ground state is in some doubt; see the notes after the results.", "values": {"plasma_frequency_eV": 3.25, "rms_fermi_velocity_1e5_m_per_s": 2.59, "resistivity_times_mean_free_path_1e-16_ohm_m2": 13.1, "lowest_plasma_frequency_eV": 2.88, "highest_plasma_frequency_eV": 3.88, "resistivity_times_mean_free_path_along_best_axis_1e-16_ohm_m2": 9.47, "resistivity_times_mean_free_path_along_worst_axis_1e-16_ohm_m2": 16.2, "spin_polarisation_of_current_percent": -6}, "structure": {"cell": {"a": 5.013, "c": 11.648}, "sites": [["Ti", "3a", 0, 0, 0], ["Nb", "3a", 0, 0, 0.2528], ["Mn", "3a", 0, 0, 0.6276], ["Mn", "9b", 0.1669, 0.8331, 0.4606]], "relaxed_in": "r²SCAN", "starting_structure": "a calculated one from the Alexandria database"}, "ground_state": {"method": "r²SCAN", "program": "dft", "energy_above_hull_meV_per_atom": 29, "magnetic_order": "ferrimagnetic", "kind_of_order_is_decided_in_this_method": false}, "notes_on_the_results": {"notes": ["The plasma frequency is 2.88 eV in the ab plane and 3.88 along c, with a root mean square of 3.25.", "The resistivity times λ is 16.2 × 10⁻¹⁶ Ω m² in the ab plane and 9.47 along c, with a harmonic mean of 13.1.", "The mean plasma frequency is 2.22 eV for the majority spin and 2.37 eV for the minority spin, which add in squares. In these sums the two spins have 0.39 and 0.46 states per eV and atom, with root-mean-square velocities of 2.63 and 2.56 × 10⁵ m/s. With one relaxation time, the current's spin polarisation is 6%, in favour of the minority spin.", "The remaining notes are on the crystal's structure and ground state.", "The crystal's relaxation began in space group F-43m with 6 atoms in the primitive cell, and didn't keep that symmetry.", "The magnetic order is undecided, since the lowest states are too close to rank with confidence."]}, "run_times": {"this_property": ["r²SCAN single point with band energies, 3 runs (6 atoms, 10×10×10 k-mesh, spin-polarised): from 13 s (bands at 111 k-points) to 24 s (bands at 320 k-points) on 16 vCPUs (AMD EPYC), summing to 58 s.", "BoltzTraP2, band interpolation and Boltzmann transport, 2 runs (6 atoms, 13 bands): 7 s (111 irreducible k-points) and 8 s (264 irreducible k-points) on 4 vCPUs (AMD EPYC).", "Together these used 16 vCPU-minutes."]}}